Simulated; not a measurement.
{"formula": "CrCo3Ir12", "space_group": "P4/mmm", "property": "magnetic ground state among collinear orders", "method": {"name": "r²SCAN", "program": "dft", "known_error": "On metals of V to Ni other than oxides and halides in our tests, it told rightly whether a magnet has a net moment or is an antiferromagnet in 82 of 96, made strong magnets' net moments 14% too large on average, and gave moments to 13 of 22 that have no magnetic order. Its competing phases and elements may have used any of our builds. Put on one zero, their energies agreed within 0.13 meV per atom in nine of ten, but about one magnetic run in fifty ended in another state."}, "notes": ["The moments are spins alone, and a site's is that within a sphere whose radius is about 0.4 of its atom's shortest bond.", "A label such as Co1 counts that element's sites, in the structure's order.", "The values with spin–orbit coupling rest on a further run, with no atom moved and the spins started along c. All the others leave it out.", "Moments that are too large can reverse the polarisation's sign, as they do in iron.", "r²SCAN puts the magnetic metals Cr, Fe and Co too low in energy beside many of their compounds, so one that has been made can seem unstable, most of all where that element is among its competing phases.", "In our tests r²SCAN made most magnetic metals' net moments too large, a few by over half. A weak moment can be several times too large, and even a large one may not be real."], "caution": "Some of these results are doubtful; see the notes after them.", "values": {"magnetic_order": "ferrimagnetic", "kind_of_order_is_decided_in_this_method": true, "net_moment_μB_per_formula_unit": 1.44, "magnetisation_T": 0.077, "site_moments_μB": {"Cr": -2.28, "Co1": -1.93, "Co2": 1.96, "Ir1": 0.24, "Ir2": -0.17, "Ir3": 0.26, "Ir4": 0.31, "Ir5": 0.03}, "spin_polarisation_at_fermi_level_percent": -12, "with_spin_orbit": {"sizes_of_spin_moments_μB": {"Cr": 2.28, "Co": 1.91, "Ir": {"from": 0.03, "to": 0.29}}, "net_spin_moment_μB_per_formula_unit": 1.36}, "without_it_on_the_same_k_points": {"sizes_of_spin_moments_μB": {"Cr": 2.28, "Co": 1.94, "Ir": {"from": 0.04, "to": 0.31}}, "net_spin_moment_μB_per_formula_unit": 1.53}, "list_of_orders": [{"order": "the ground state's order (spins opposed in all of the Co1–Co2 pairs at 3.78 Å, none of the Cr–Cr pairs at 3.79 Å and all of the Co2–Cr pairs at 3.80 Å)", "energy_meV_per_magnetic_atom": -77}, {"order": "spins opposed in none of the Co1–Co2 pairs at 3.78 Å, all of the Cr–Cr pairs at 3.79 Å and none of the Co2–Cr pairs at 3.80 Å", "energy_meV_per_magnetic_atom": -61}, {"order": "spins opposed in all of the Co1–Co2 pairs at 3.78 Å, half of the Cr–Cr pairs at 3.79 Å and none of the Co2–Cr pairs at 3.80 Å", "energy_meV_per_magnetic_atom": -45}, {"order": "Co opposed to Cr (spins opposed in none of the Co1–Co2 pairs at 3.78 Å, none of the Cr–Cr pairs at 3.79 Å and all of the Co2–Cr pairs at 3.80 Å)", "energy_meV_per_magnetic_atom": -45}, {"order": "parallel spins", "energy_meV_per_magnetic_atom": 0}]}, "structure": {"cell": {"a": 3.788, "c": 15.158}, "sites": [["Cr", "1a", 0, 0, 0], ["Co", "1b", 0, 0, 0.5], ["Co", "2g", 0, 0, 0.2538], ["Ir", "1c", 0.5, 0.5, 0], ["Ir", "1d", 0.5, 0.5, 0.5], ["Ir", "2h", 0.5, 0.5, 0.2497], ["Ir", "4i", 0, 0.5, 0.125], ["Ir", "4i", 0, 0.5, 0.3753]], "relaxed_in": "r²SCAN", "starting_structure": "a calculated one from the Alexandria database"}, "ground_state": {"method": "r²SCAN", "program": "dft", "energy_above_hull_meV_per_atom": 40}, "notes_on_the_results": {"notes": ["By their coarse meshes of k-points, the list's energies can be several meV off.", "The polarisation is averaged over about 0.1 eV, and is negative since it favours the minority spin.", "Spins are opposed in all of the Co1–Co2 pairs at 3.73 Å and in none of the Co1–Co1 pairs at 3.79 Å.", "This is the lowest state found from 21 collinear starts. The list's distances and energies, per Cr or Co atom, are from rougher runs with fewer k-points, on the structure relaxed from parallel spins. With the two compared states relaxed and with the full k-points, this state lies 72 meV per Cr or Co atom below parallel spins. The list leaves out further states, from −44 up."]}}